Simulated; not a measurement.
{"formula": "Fe3Ni12Rh", "space_group": "P4/mmm", "property": "electric field gradients and quadrupole couplings", "method": {"name": "r²SCAN", "program": "our DFT code", "known_error": "In our tests on 74 crystals, none a known magnet or with a U, 83 quadrupole couplings lay typically 10% from the measured ones, but small ones can be far off, and in four salts with nearly degenerate d orbitals Fe's Mössbauer splittings were mostly 1.6 to 3 times too large."}, "notes": ["The gradients are for atoms at rest. Vzz is the tensor's principal value of largest size. A coupling is the size of eQVzz/h, for the isotope's tabulated quadrupole moment Q (Stone, IAEA, INDC(NDS)-0833, 2021). A site's number counts its element's sites in the structure's order.", "The gradients are those of the magnetic state, whose order, uneven filling of the orbitals or slight distortion can give a site a gradient or an asymmetry that the structure's symmetry forbids. Where it makes a site's atoms differ, the largest is given. An NQR line leaves out the hyperfine field of that order, which would split it.", "The remaining notes are on the crystal's structure and ground state.", "r²SCAN puts the magnetic metals Cr, Fe and Co too low in energy beside many of their compounds, so one that has been made can seem unstable, most of all where that element is among its competing phases.", "r²SCAN can give a metal moments that are too large, or that the real one lacks, and can choose the wrong order."], "caution": "Some of these results are doubtful; see the notes after them.", "values": {"sites": {"Fe1": {"Vzz_1e21_V_per_m2": -0.13, "asymmetry": 0.0}, "Fe2": {"Vzz_1e21_V_per_m2": -0.88, "asymmetry": 0.0}, "Ni1": {"Vzz_1e21_V_per_m2": 0.89, "asymmetry": 0.0, "Vzz_axis": "along c", "isotope": "61Ni", "quadrupole_coupling_size_MHz": 3.5, "highest_NQR_line_MHz": 1.75}, "Ni2": {"Vzz_1e21_V_per_m2": 2.97, "asymmetry": 0.0, "Vzz_axis": "along c", "isotope": "61Ni", "quadrupole_coupling_size_MHz": 11.6, "highest_NQR_line_MHz": 5.81}, "Ni3": {"Vzz_1e21_V_per_m2": 1.02, "asymmetry": 0.0, "Vzz_axis": "along c", "isotope": "61Ni", "quadrupole_coupling_size_MHz": 3.98, "highest_NQR_line_MHz": 1.99}, "Ni4": {"Vzz_1e21_V_per_m2": 1.1, "asymmetry": 0.25, "Vzz_axis": "at right angles to c", "isotope": "61Ni", "quadrupole_coupling_size_MHz": 4.32, "highest_NQR_line_MHz": 2.18}, "Ni5": {"Vzz_1e21_V_per_m2": 1.68, "asymmetry": 0.12, "Vzz_axis": "at right angles to c", "isotope": "61Ni", "quadrupole_coupling_size_MHz": 6.59, "highest_NQR_line_MHz": 3.31}, "Rh": {"Vzz_1e21_V_per_m2": -1.25, "asymmetry": 0.0}}}, "structure": {"cell": {"a": 3.534, "c": 14.137}, "sites": [["Fe", "1a", 0, 0, 0], ["Fe", "2g", 0, 0, 0.2471], ["Ni", "1c", 0.5, 0.5, 0], ["Ni", "1d", 0.5, 0.5, 0.5], ["Ni", "2h", 0.5, 0.5, 0.2473], ["Ni", "4i", 0, 0.5, 0.1236], ["Ni", "4i", 0, 0.5, 0.3704], ["Rh", "1b", 0, 0, 0.5]], "relaxed_in": "r²SCAN", "starting_structure": "a calculated one from the Alexandria database"}, "ground_state": {"method": "r²SCAN", "program": "our DFT code", "energy_above_hull_meV_per_atom": 15, "magnetic_order": "ferromagnetic"}, "notes_on_the_results": {"notes": ["By Löwdin's projections, Ni2's d orbitals hold 8.75 electrons, and dxy + dx²−y² − (dxz + dyz)/2 − dz² is +0.01, with z along the axis of Vzz; Ni4's d orbitals hold 8.81 electrons, and dxy + dx²−y² − (dxz + dyz)/2 − dz² is +0.04, with z along the axis of Vzz; Ni5's d orbitals hold 8.78 electrons, and dxy + dx²−y² − (dxz + dyz)/2 − dz² is +0.02, with z along the axis of Vzz. These counts move charge from anions to cations, so they compare only between sites with like neighbours, and to about 0.03 electron. A positive imbalance makes Vzz more positive, but uneven p orbitals, which aren't counted, often outweigh it.", "The gradient at Ni1, Ni2, Ni3, Ni4 and Ni5 is less sure than the known error says. In our repeats of gradients over 0.3 × 10²¹ V/m² that passed our other checks, our DFT code's and VASP's sizes differed by over a quarter at 17 of 48 sites of Ni and 12 of 44 of Ir, against 4% of all others.", "At Fe1, Fe2 and Rh, a coarser mesh of k-points may change the gradient by up to a quarter, or by 0.04 × 10²¹ V/m² where it is small.", "The remaining notes are on the crystal's structure and ground state.", "The ground state leaves out spin–orbit coupling, which is strong on Rh, and can change or remove the moments, and with them the order and any gap."]}, "run_times": {"this_property": ["Our DFT code, r²SCAN single point with electric field gradients, 2 runs (16 atoms, spin-polarised): 45 s (484 k-points) and 2.5 min (1,014 k-points) on 16 vCPUs.", "Our DFT code, r²SCAN single point (16 atoms, 1,176 k-points, spin-polarised): 1.9 min on 16 vCPUs (AMD EPYC).", "Together these used 83 vCPU-minutes."]}}